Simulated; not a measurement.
{"fragment": "I2", "formula": "I2", "face": "RhAl(110)", "about": "Part of a network of reactions for the thermal atomic layer deposition of RhAl on itself. The slab was cut from the crystal at rev-vdW-DF2's lattice (a = 2.990 Å), and is 6.4 Å thick, with its lowest 50% of atoms held and Al and Rh outermost. In rev-vdW-DF2 it had the lowest surface energy of 8 endings of 5 low-index faces that aren't polar, each in its smallest cell, at chemical potentials midway between those of the film's equilibria with its two neighbouring solids. In rev-vdW-DF2's tests of this slab with Cl, CO and an adatom, a finer k-mesh than the energies' moved an energy of adsorption by up to 0.04 eV (2.3%), a wider cell (where the site was the same) by 0.009 eV (0.5%), and more held layers by 0.06 eV (3.7%), where the percentages are of those energies' mean size.", "method": "Plane-wave PAW DFT. rev-vdW-DF2 made the structures and vibrations, from starts that learned potentials proposed, and r²SCAN+rVV10, optB88-vdW and RPBE are single points on those structures. optB88-vdW is close kin to rev-vdW-DF2, so their agreement shows little, and RPBE has no dispersion, so it binds large fragments too weakly. A star marks what is adsorbed. Each fragment is alone in its cell on a clean face, where a film that grows is crowded and rough. Energies are electronic, with no zero-point energy unless they say so. The slab is Al32Rh32, with its lowest 32 atoms held, in a cell of 1.01 nm² by 25 Å, with a dipole correction. Its k-mesh is 2×2 shifted for structures and 3×3 for energies, which are extrapolated from a Gaussian smearing of 0.2 eV. Each energy had a search for lower electronic states. rev-vdW-DF2's also tested for a magnet, and the other methods have spin only where it found one. Free molecules and solids were relaxed in rev-vdW-DF2 too, in cells and meshes of their own, and each method has one cutoff for them and the slab. Atoms count as bonded within 1.22 times the sum of their covalent radii plus 0.1 Å, and hollows of different stacking aren't told apart. Wavenumbers are with the slab held still, so by the reduced mass the stretch of a bond to one of its atoms is too low, by up to about half where that atom is much the lighter.", "search": "The learned potential PET-MAD relaxed 40 starts, which were made by docking it at random sites. It then tried 16 changes to the lowest. Another learned potential relaxed 48 more starts. DFT relaxed 4 of the proposed structures.", "known_errors": ["Against 9 binding energies of H, O and small molecules on Ru, Rh and Ir, derived from measurements, the mean absolute error was 0.33 eV (29% of the mean size) in rev-vdW-DF2, 0.49 (43%) in r²SCAN+rVV10, 0.33 (29%) in optB88-vdW and 0.29 (25%) in RPBE. In rev-vdW-DF2, all of them were too strong. RPBE's error is mostly that of NH₃ and two alkanes, which it binds too weakly or not at all. In rev-vdW-DF2, 7 differences between them of over 0.2 eV (0.61 on average) were 25% off, and 100% had the right sign. So rev-vdW-DF2 missed our pass mark (0.2 eV and 25%, with differences under 50% off and 85% right in sign). Trends between faces are barely tested. No measured case had a halogen, a precursor or a large ligand, or was on Mo or a compound.", "A random 75 early fragments were searched again, about three times as hard and from another seed. In rev-vdW-DF2 that found a state over 0.1 eV lower (3% of a mean formation energy) in 6 of them, by at most 0.8 eV. The larger ones among them had had about 50 to 65 starts on PET-MAD, where later ones have 112."], "first_starts_that_became_something_else_on_PET-MAD": {"2 I*": 33}, "outcome": "No minimum was found in which it stays whole. In rev-vdW-DF2 the lowest of its starts relaxed to 2 I*.", "run_times": ["a search for a fragment's poses with the learned potential PET-MAD (66 atoms): 167 s on 16 vCPUs (AMD EPYC).", "relaxations with a learned potential, and not DFT (66 atoms): 8 s on one shared H100.", "rev-vdW-DF2 relaxation of a slab, 5 runs (64 to 66 atoms): 21 to 346 s each on 16 vCPUs (AMD EPYC, Intel Xeon).", "rev-vdW-DF2 single point on a slab, with a search for lower electronic states, 2 runs (64 atoms): 12 to 153 s each on 16 vCPUs (AMD EPYC).", "r²SCAN+rVV10 single point on a slab, with a search for lower electronic states (64 atoms): 72 s on 16 vCPUs (AMD EPYC).", "optB88-vdW single point on a slab, with a search for lower electronic states (64 atoms): 21 s on 16 vCPUs (AMD EPYC).", "RPBE single point on a slab, with a search for lower electronic states (64 atoms): 18 s on 16 vCPUs (AMD EPYC)."]}